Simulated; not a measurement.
{"formula": "BaCa4Co2N4", "space_group": "P4/ncc", "property": "refractive index and optical absorption", "method": {"name": "r²SCAN by independent particles, moved to HSE06's gap, without excitons, local fields, phonons or spin–orbit coupling", "program": "dft", "known_error": "We have no test on magnets, and in our tests on 54 other crystals with direct gaps over 1.2 eV, it missed the refractive index measured below the gap by 3% on average."}, "notes": ["HSE06 can open a false gap in a magnetic chalcogenide, pnictide or intermetallic compound of V, Cr, Fe, Co or Ni that is really a metal, or make a real gap far too wide: in one of our tests three times the measured one.", "The onsets share the error of HSE06's gap. In our tests on 44 magnetic insulators of 3d metals, HSE06 missed the measured gap, mostly an edge of absorption, by 0.7 eV on average, and was usually too wide.", "The remaining notes are on the crystal's structure and ground state.", "r²SCAN can choose the wrong magnetic order, or give one to a crystal that really has none."], "caution": "Some of these results are doubtful; see the notes after them.", "values": {"refractive_index_at_long_wavelengths": 2.55, "electronic_permittivity": 6.53, "refractive_index_at_589_nm": 2.92, "refractive_index_at_589_nm_by_polarisation": {"across c": 2.91, "along c": 2.95}, "birefringence_at_long_wavelengths": 0.006, "birefringence_at_589_nm": 0.034, "abbe_number": null, "onset_of_direct_absorption_at_1_per_μm_eV": 1.77, "onset_above_band_gap_eV": 0.03, "onset_of_direct_absorption_at_10_per_μm_eV": 2.36, "direct_absorption_at_589_nm_per_μm": 7.8, "efficiency_of_an_ideal_solar_cell_0.5_μm_thick_by_direct_absorption_percent": 27.1}, "structure": {"origin_choice": 2, "cell": {"a": 8.317, "c": 12.102}, "sites": [["Ba", "4c", 0.25, 0.25, 0.156], ["Ca", "16g", 0.0844, 0.6302, 0.0944], ["Co", "8f", 0.0931, 0.9069, 0.25], ["N", "16g", 0.069, 0.6257, 0.8951]], "relaxed_in": "r²SCAN", "starting_structure": "a measured one from the Crystallography Open Database"}, "ground_state": {"method": "r²SCAN", "program": "dft", "energy_above_hull_meV_per_atom": 0, "magnetic_order": "antiferromagnetic"}, "notes_on_the_results": {"notes": ["Every transition is moved up by 0.97 eV, which makes the least direct gap 1.75 eV, as in HSE06. That is also its band gap, to within 0.02 eV.", "The transition across r²SCAN's least direct gap is weak: its Kane energy 2|p|²/m is 0.01 eV, as a mean over polarisations (0.00 across c and 0.03 along c). That is summed over the 2 transitions within about 0.03 eV of the lowest. The first transition at that point whose mean Kane energy is 1 eV or more lies 1.87 eV higher.", "Up to 9 eV, the mean ε₂, smoothed, has a peak of 7.0 at 3.6 eV.", "Light of 589 nm lies above the direct gap, so the index there is the real part of a complex one, which we haven't tested and which can change fast with the wavelength. The mean index doesn't rise from 656 nm to 486, where it is 3.08 and 2.94, so it has no Abbe number.", "Sunlight (AM1.5G) offers 21.4 mA/cm² above the band gap of 1.74 eV, of which a film 500 nm thick on a mirror, with no reflection at its front, absorbs 20.4. With only the radiative loss of a perfect absorber with that gap, a film's efficiency would be 27.1%. That is as uncertain as the absorption near the edge.", "The shift exceeds the gap that it corrects, so the strength of the absorption near the edge is uncertain. Where that absorption is strong, the index is uncertain too, even at long wavelengths. In a magnet one shift for all transitions is crude, and those within an ion's own shell, which colour many such crystals, are missing. Its magnetic order, with its orbitals, has less symmetry than the given structure, and so adds to any difference between polarisations. Domains, or warmth, would average that part out.", "The remaining notes are on the crystal's structure and ground state.", "Without a U, the gap in r²SCAN of a compound with moments on an open d shell can be several times too narrow."]}, "run_times": {"this_property": ["HSE06 single point with band energies (88 atoms, 2 k-points, bands at 1 k-point, spin-polarised): 2.5 min on 32 vCPUs (AMD EPYC).", "r²SCAN single point with independent-particle optics (88 atoms, 32 k-points, 603 empty bands, spin-polarised): 4.2 h on 32 vCPUs (Intel Xeon).", "r²SCAN single point with independent-particle optics (88 atoms, 32 k-points, 1 k-point for the optics, 399 empty bands, spin-polarised): 29 min on 16 vCPUs (AMD EPYC).", "Together these used 142 vCPU-hours."]}}